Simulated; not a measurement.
{"formula": "Sr2AgIn3Ga4", "space_group": "P-4m2", "property": "electric field gradients and quadrupole couplings", "method": {"name": "r²SCAN", "program": "dft", "known_error": "In our tests on 74 crystals, 83 quadrupole couplings of various elements lay typically 10% from the measured ones, and within 25% four times in five, though small ones can be far off."}, "notes": ["Spin–orbit coupling is left out, which can move the gradients at and beside In. In our tests it moved some heavy elements' by next to nothing, and Bi's in Bi₂Se₃ by over half."], "caution": "Some of these results are doubtful; see the notes after them.", "structure": {"cell": {"a": 4.557, "c": 11.562}, "sites": [["Sr", "2g", 0, 0.5, 0.2461], ["Ag", "1a", 0, 0, 0], ["In", "1b", 0.5, 0.5, 0], ["In", "2g", 0, 0.5, 0.6367], ["Ga", "1c", 0.5, 0.5, 0.5], ["Ga", "1d", 0, 0, 0.5], ["Ga", "2g", 0, 0.5, 0.8677]], "relaxed_in": "r²SCAN", "starting_structure": "a calculated one from the Alexandria database"}, "values": {"sites": null}, "ground_state": {"method": "r²SCAN", "program": "dft", "energy_above_hull_meV_per_atom": 48, "magnetic_order": "none"}, "notes_on_the_results": {"notes": ["The gradients are for atoms at rest. Vzz is the tensor's principal value of largest size, in 10²¹ V/m², and η its asymmetry. C_Q is the size of eQVzz/h, for ⁶⁹Ga, which has spin 3/2 and Q = +171 mb (Stone, IAEA, INDC(NDS)-0833, 2021). A site's number counts its element's sites in the structure's order. None is given as a value, since a gradient at Ga didn't settle.", "At Ga1, Vzz = −5.71 along c and η = 0, so ⁶⁹Ga has C_Q = 23.6 MHz and its NQR line at 11.8 MHz.", "At Ga2, Vzz = −5.66 along c and η = 0, so ⁶⁹Ga has C_Q = 23.4 MHz and its NQR line at 11.7 MHz.", "The gradient at Ga3 didn't settle, since its Vzz of about −0.27 changes by 0.13 on a coarser mesh of k-points.", "By Löwdin's projections, Ga1's p orbital along the axis of Vzz holds 0.79 electrons, and the two across it 0.61 each on average; Ga2's p orbital along the axis of Vzz holds 0.78 electrons, and the two across it 0.61 each on average. These counts move charge from anions to cations, so they compare only between sites with like neighbours, and to about 0.03 electron. In our tests an imbalance of under 0.2 electron followed the gradient poorly.", "Vzz at other sites: Sr +1.79 (with η = 0.94, so of unsure sign), Ag −3.97, In1 −6.96, In2 −4.80.", "At another element's site that isn't called unsure, a coarser mesh of k-points may change the gradient by up to a quarter, or by 0.04 × 10²¹ V/m² where it is small."]}, "run_times": {"this_property": ["r²SCAN single point with electric field gradients (10 atoms, 1,620 k-points): 25 s on 16 vCPUs (AMD EPYC).", "r²SCAN single point with electric field gradients (10 atoms, 768 k-points): 51 s on 4 vCPUs (AMD EPYC).", "r²SCAN single point (10 atoms, 384 k-points): 41 s on 4 vCPUs (AMD EPYC).", "Together these used 13 vCPU-minutes."]}}